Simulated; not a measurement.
{"material": "LaMg", "space_group": "Pm-3m (221)", "method": "Plane-wave PAW DFT in our DFT code, on a perfect, fully ordered crystal, which may really be disordered, or stable only at another pressure or temperature. The main method, r²SCAN, relaxed it at 0 K within its space group, and searched its primitive cell for a lower electronic or magnetic state. Its Fermi surface is in r²SCAN, PBEsol, LAK (the meta-GGA of Lebeda, Aschebrock and Kümmel), HSE06 and r²SCAN with spin–orbit coupling, all from that structure and any moments, with no further search. Spin–orbit coupling is left out unless it's named. The interpolated bands were cut into sheets at a row of energies, for a thermal mean at 295 K, and Chambers's formula was summed over the electrons' semiclassical orbits on them, without magnetic breakdown. Except in any section on phonons, the scattering isn't calculated. Every state is assumed to have either the same mean free path λ or the same relaxation time, whose size then cancels from the weak-field Hall coefficient.", "definitions": "The Hall tensor R is that of E = (R B) × J, and is negative for electrons. Its mean is a third of its trace. The Hall density is 1/|eR|, from that mean, and counts the carriers only for a single round pocket. ρλ is the resistivity times an equal path, and its mean is that of the mean conductivity. The Hall mobility is the size of the mean R over the mean resistivity, so in an anisotropic metal it mixes directions. It's left out where the anisotropy is extreme, or puts it above the mobility for every choice of axes. The ballistic conductance is per area of the named plane. x lies along a, y in the plane of a and b, and z at right angles to both.", "tests": "Our tests, as shares of a Hall tensor's largest component (or of 0.5e-10 m³/C, if that is more), for assumed scattering: in the main method, finer meshes and sheets moved about 4,000 metals' tensors at 0 K by a median 0.3%, about one in 100 by over 10%, and the worst by 56%. Our own sum over the triangles stands in for the orbits where the usual sheets failed, where ρλ differs over tenfold between directions, or where the tensors at 0 and 295 K lie very far apart. In PBEsol, VASP with BoltzTraP2 repeated 131 cells of up to 8 atoms within a median 2.5% for equal paths and 5% for equal times, though a tenth were over about 20% off, and the worst 73%. The finer settings moved the mean transverse magnetoresistance at 100 T nm by a median 0.3% of itself and up to 20%, where it's over 0.001%. HSE06's k-mesh is twice as coarse as the others', and neither it nor the phonons' meshes were tested.", "lab_check": "Our Hall coefficients missed their lab check, which was fixed beforehand for equal paths. In 15 nonmagnetic compounds at room temperature, two of them silicides and none an aluminide, the main method's differed from the measured ones by a median 59%, with one sign wrong, and 5 of 14 elements' signs were wrong too. For equal times the compounds' differed by 57%, with no sign wrong. With the phonons' own scattering they differed by 39%, with no sign wrong, in the 14 that gave a value. Most of the measurements are of films or were read off figures, and three doubtful ones were left out. Other studies of three of our worst misses, which we looked for only afterwards, differ from those used by up to tenfold and lie nearer to ours, so these figures may overstate our errors up to twofold.", "series": ["The La–Mg system: Hall coefficients", "Crystals in Pm-3m with 1 Mg and 1 X in the primitive cell: Hall coefficients", "Crystals in Pm-3m with 1 La and 1 X in the primitive cell: Hall coefficients"], "with_the_phonons'_scattering": {"method": "The linearised Boltzmann equation was solved at 295 K, at each functional's own 0 K lattice and without spin–orbit coupling, with harmonic phonons and their couplings from density-functional perturbation theory. It leaves out thermal expansion, anharmonicity, defects and all other scattering. The mean free path is ρλ over the resistivity, averaged over three axes.", "doubts": ["Some of these results are doubtful; see the notes after them."], "by_method": {"r²SCAN": {"Hall_coefficient_1e-10_m3_C": -1.7, "resistivity_uohm_cm": 60.1, "mean_free_path_nm": 2.66, "Hall_mobility_cm2_V_s": 2.8, "cell_lengths_A": [3.981, 3.981, 3.981]}, "PBEsol": {"Hall_coefficient_1e-10_m3_C": -1.05, "resistivity_uohm_cm": 40.2, "mean_free_path_nm": 3.61, "Hall_mobility_cm2_V_s": 2.6, "cell_lengths_A": [3.911, 3.911, 3.911]}, "RPBE": {"Hall_coefficient_1e-10_m3_C": -1.79, "resistivity_uohm_cm": 51.1, "mean_free_path_nm": 3.21, "Hall_mobility_cm2_V_s": 3.5, "cell_lengths_A": [4.017, 4.017, 4.017]}}, "the_resistivity's_lab_check": "This method missed its lab check. At room temperature the main method differed from the measured phonon-limited resistivities of 10 compounds by a factor of 1.6 on average (7 too low). Studies of one compound can differ by 70%. It differed from 16 less certain values, most of which include defects' resistance, by a factor of 1.9 on average (15 too low).", "notes_on_the_results": {"doubts": ["In r²SCAN the program warned that its phonons hadn't converged with their meshes."]}}, "Hall_coefficient_at_295_K_for_assumed_scattering_1e-10_m3_C": {"r²SCAN": {"equal_mean_free_paths": -0.903, "equal_relaxation_times": -1.38}, "PBEsol": {"equal_mean_free_paths": -0.859, "equal_relaxation_times": -1.51}, "LAK": {"equal_mean_free_paths": -0.849, "equal_relaxation_times": -0.689}, "HSE06": {"equal_mean_free_paths": -0.772, "equal_relaxation_times": -1.25}, "r²SCAN with spin–orbit coupling": {"equal_mean_free_paths": -1.18, "equal_relaxation_times": -1.84}}, "its_mean_for_equal_paths": {"sign": "All 5 methods with a value have it negative, though they share that assumption.", "range_across_methods_1e-10_m3_C": 0.408, "as_percent_of_their_mean_size": 45.0}, "from_that_mean": {"r²SCAN": {"sign": "as of electrons", "Hall_density_1e22_per_cm3": 6.91, "Hall_density_per_atom": 2.18, "Hall_mobility_for_each_nm_of_path_cm2_V_s": 0.564}, "PBEsol": {"sign": "as of electrons", "Hall_density_1e22_per_cm3": 7.27, "Hall_density_per_atom": 2.29, "Hall_mobility_for_each_nm_of_path_cm2_V_s": 0.548}, "LAK": {"sign": "as of electrons", "Hall_density_1e22_per_cm3": 7.35, "Hall_density_per_atom": 2.32, "Hall_mobility_for_each_nm_of_path_cm2_V_s": 0.529}, "HSE06": {"sign": "as of electrons", "Hall_density_1e22_per_cm3": 8.08, "Hall_density_per_atom": 2.55, "Hall_mobility_for_each_nm_of_path_cm2_V_s": 0.471}, "r²SCAN with spin–orbit coupling": {"sign": "as of electrons", "Hall_density_1e22_per_cm3": 5.29, "Hall_density_per_atom": 1.67, "Hall_mobility_for_each_nm_of_path_cm2_V_s": 0.731}}, "by_band_in_r²SCAN_for_equal_paths": {"about": "The bands near the Fermi level, upwards in energy, but for those with next to no part. Two that a screw axis sticks together on a face of the zone count as one.", "bands": [{"percent_of_the_conductivity": 2.8, "part_of_the_mean_Hall_coefficient_1e-10_m3_C": 1.24}, {"percent_of_the_conductivity": 97.2, "part_of_the_mean_Hall_coefficient_1e-10_m3_C": -2.14}]}, "magnetoresistance": {"about": "The rise of the resistivity in a field, in % and to no finer than 0.001, for equal paths. It depends only on the field times the path. A mean is over fields and currents along x, y and z. These values have no lab check.", "transverse_mean": {"r²SCAN": {"100 T nm": 0.47, "1000 T nm": 11.0}, "PBEsol": {"100 T nm": 0.56, "1000 T nm": 13.0}, "LAK": {"100 T nm": 0.38, "1000 T nm": 12.0}, "HSE06": {"100 T nm": 0.4, "1000 T nm": 11.0}, "r²SCAN with spin–orbit coupling": {"100 T nm": 0.43, "1000 T nm": 11.0}}, "longitudinal_mean": {"r²SCAN": {"100 T nm": 0.25, "1000 T nm": 7.6}, "PBEsol": {"100 T nm": 0.36, "1000 T nm": 9.3}, "LAK": {"100 T nm": 0.17, "1000 T nm": 6.3}, "HSE06": {"100 T nm": 0.2, "1000 T nm": 8.3}, "r²SCAN with spin–orbit coupling": {"100 T nm": 0.27, "1000 T nm": 7.7}}}, "Fermi_surface": {"r²SCAN": {"rho_lambda_1e-16_ohm_m2": 16.0, "mean_speed_1e5_m_s": 4.21, "ballistic_conductance_1e15_S_m2": {"(001)": 0.411, "(110)": 0.475, "(111)": 0.496}}, "PBEsol": {"rho_lambda_1e-16_ohm_m2": 15.7, "mean_speed_1e5_m_s": 3.96, "ballistic_conductance_1e15_S_m2": {"(001)": 0.426, "(110)": 0.487, "(111)": 0.5}}, "LAK": {"rho_lambda_1e-16_ohm_m2": 16.1, "mean_speed_1e5_m_s": 4.23, "ballistic_conductance_1e15_S_m2": {"(001)": 0.405, "(110)": 0.473, "(111)": 0.502}}, "HSE06": {"rho_lambda_1e-16_ohm_m2": 16.4, "mean_speed_1e5_m_s": 4.64, "ballistic_conductance_1e15_S_m2": {"(001)": 0.397, "(110)": 0.463, "(111)": 0.49}}, "r²SCAN with spin–orbit coupling": {"rho_lambda_1e-16_ohm_m2": 16.1, "mean_speed_1e5_m_s": 4.14, "ballistic_conductance_1e15_S_m2": {"(001)": 0.408, "(110)": 0.471, "(111)": 0.493}}}, "at_0_K": {"Hall_coefficient_1e-10_m3_C": {"r²SCAN": {"equal_mean_free_paths": -0.902, "equal_relaxation_times": -1.47}}, "largest_change_of_a_component_with_finer_meshes_and_sheets_in_r²SCAN": {"equal_mean_free_paths": {"1e-10_m3_C": 0.002, "percent_of_the_largest_component": 0.3}, "equal_relaxation_times": {"1e-10_m3_C": 0.007, "percent_of_the_largest_component": 0.5}}}, "copper_calculated_likewise": {"Hall_coefficient_at_295_K_1e-10_m3_C": {"with_the_phonons'_scattering": {"r²SCAN": -0.399, "PBEsol": -0.389, "RPBE": -0.477}, "equal_mean_free_paths": {"r²SCAN": -0.357, "PBEsol": -0.358, "LAK": -0.35, "HSE06": -0.375}, "equal_relaxation_times": {"r²SCAN": -0.452, "PBEsol": -0.453, "LAK": -0.444, "HSE06": -0.472}}, "transverse_magnetoresistance_at_100_T_nm_percent": {"r²SCAN": 0.027, "PBEsol": 0.027, "LAK": 0.027, "HSE06": 0.028}}, "structure_in_r²SCAN": {"conventional_cell": {"lengths_A": [3.9808, 3.9808, 3.9808], "angles_deg": [90.0, 90.0, 90.0]}, "primitive_vectors_A": [[3.9808, 0.0, 0.0], [0.0, 3.9808, 0.0], [0.0, 0.0, 3.9808]], "fractional_sites": [["La", 0.0, 0.0, 0.0], ["Mg", 0.5, 0.5, 0.5]]}, "run_times": ["r²SCAN relaxation of the crystal, with a search for lower electronic states, in our DFT code (2 atoms): 15 s on 32 vCPUs (Intel Xeon).", "r²SCAN Fermi sheets at 295 K, with their orbits in a magnetic field, in our DFT code (2 atoms): 83 s on 16 vCPUs (Intel Xeon).", "r²SCAN Fermi sheets at 0 K, with their orbits in a magnetic field, in our DFT code, 2 runs (2 atoms): 7 to 22 s each on 16 vCPUs (Intel Xeon).", "PBEsol Fermi sheets at 295 K, with their orbits in a magnetic field, in our DFT code (2 atoms): 22 s on 16 vCPUs (AMD EPYC).", "LAK Fermi sheets at 295 K, with their orbits in a magnetic field, in our DFT code (2 atoms): 19 s on 16 vCPUs (Intel Xeon).", "HSE06 Fermi sheets at 295 K, with their orbits in a magnetic field, in our DFT code (2 atoms): 26 s on 16 vCPUs (AMD EPYC 9755).", "r²SCAN with spin–orbit coupling Fermi sheets at 295 K, with their orbits in a magnetic field, in our DFT code (2 atoms): 78 s on 16 vCPUs (Intel Xeon).", "r²SCAN phonons and their Hall coefficient, in our DFT code (2 atoms): 361 s on 32 vCPUs (AMD EPYC 9755).", "PBEsol relaxation of the crystal, with a search for lower electronic states, in our DFT code (2 atoms): 32 s on 32 vCPUs (Intel Xeon).", "PBEsol phonons and their Hall coefficient, in our DFT code (2 atoms): 240 s on 32 vCPUs (AMD EPYC 9755).", "RPBE relaxation of the crystal, with a search for lower electronic states, in our DFT code (2 atoms): 11 s on 32 vCPUs (AMD EPYC).", "RPBE phonons and their Hall coefficient, in our DFT code (2 atoms): 318 s on 32 vCPUs (AMD EPYC 9755)."]}